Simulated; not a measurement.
{"formula": "TiO2", "space_group": "P4_2/mnm", "property": "relaxed structure and ground state", "method": {"name": "r²SCAN0", "program": "dft", "in_general": "The crystal is relaxed with density functional theory in a plane-wave PAW code, using r²SCAN0, a hybrid of r²SCAN with a quarter of exact exchange, with spin. DFT starts from a learned potential's guess (PET-MAD or PET-OMat) where that lies near the starting structure, and from the starting structure too where the guess goes far. A few collinear magnetic orders are tried wherever a moment survives, and the relaxation keeps the starting symmetry unless such an order lowers it. All this is at 0 K, for perfectly ordered crystals, without zero-point energy, spin–orbit coupling, a Hubbard U or long-range dispersion forces. Here r²SCAN relaxes each crystal first and searches its magnetic orders. r²SCAN0 then relaxes it again on a coarser k-mesh, and its energy is corrected to the usual mesh by the change that r²SCAN shows between the two. In HSE06, where we tested it, that leaves an error of about 2 meV per atom in an insulator, and up to 20 in a metal. Where both functionals give a crystal no moments and a gap of over 0.15 eV, and r²SCAN shows that the coarser mesh displaces its structure, that is corrected in the same way."}, "structure": {"cell": {"a": 4.557, "c": 2.94}, "sites": [["Ti", "2a", 0, 0, 0], ["O", "4f", 0.3049, 0.3049, 0]], "relaxed_in": "r²SCAN0", "starting_structure": "a measured one from the Crystallography Open Database", "before_relaxation": {"space_group": "P4_2/mnm", "cell": {"a": 4.592, "c": 2.957}, "sites": [["Ti", "2a", 0, 0, 0], ["O", "4f", 0.305, 0.305, 0]]}}, "values": {"volume_Å3_per_atom": 10.18, "density_g_per_cm3": 4.34, "formation_energy_eV_per_atom": -3.379, "band_gap_eV": 4.5, "least_direct_gap_eV": 4.5, "magnetic_order": "none"}, "measured": ["Measured at 300 K: a = 4.592 Å and c = 2.957 Å (Swope et al., American Mineralogist 80, 448, 1995; COD 9001681). The relaxed volume is 2.1% smaller. In the measured cell, the relaxed fractional coordinates put every atom within 0.01 Å of its measured place."], "notes_on_the_results": {"notes": ["Relaxed TiO₂: space group P4_2/mnm, 6 atoms in the primitive cell, 10.18 Å³ per atom, 4.34 g/cm³", "Neighbours: Ti has 6 O (4 at 1.93 and 2 at 1.97 Å) [TiO₆ octahedron, angles 81 to 99°]. O has 3 Ti (2 at 1.93 and 1 at 1.97 Å). The shortest Ti–Ti distance is 2.94 Å.", "Formation energy: −3.379 eV per atom, from ω-Ti (space group P6/mmm, ferrimagnetic in the lowest state that our search found in r²SCAN0, unlike the real metal; r²SCAN0 puts this form 99 meV per atom lower than hcp Ti) and O₂ molecules.", "Magnetism: no moments.", "r²SCAN had relaxed the crystal to 10.40 Å³ per atom.", "Band gap (r²SCAN0): 4.50 eV, direct, at Γ. On this structure r²SCAN's gap is 2.29 eV, and direct."]}, "run_times": {"this_calculation": ["r²SCAN single point, 4 runs (6 atoms): from 1 s (108 k-points) to 5 s (144 k-points, spin-polarised) on 4 vCPUs, summing to 14 s.", "r²SCAN relaxation (6 atoms, 144 k-points, 4 steps): 5 s on 4 vCPUs (Intel Xeon).", "r²SCAN0 relaxation (6 atoms, 108 k-points, 5 steps): 31 s on 16 vCPUs (Intel Xeon).", "r²SCAN single point with band energies, 2 runs (6 atoms, 144 k-points): 2 s (bands at 21 k-points) and 4 s (bands at 118 k-points) on 4 vCPUs (AMD EPYC).", "r²SCAN0 single point with band energies (6 atoms, 200 k-points, bands at 3 k-points): 11 s on 16 vCPUs (Intel Xeon).", "Together these used 13 vCPU-minutes."]}}